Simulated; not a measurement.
{"formula": "V4O3F9", "space_group": "C2", "property": "dielectric response", "method": {"name": "r²SCAN+U (U = 1 eV on V) finite displacements for the vibrations and the Born charges, by forces and Berry phases, and HSE06 perturbation theory for the electronic permittivity, at 0 K, in its magnetic order", "program": "dft", "known_error": "In our tests of this method on magnetic insulators in which HSE06 gave a value, most of them with a U, the electronic permittivity was typically 5% from the measured one (12 crystals, whose mean errors reached 10%), and the static one typically 7% (15, many measured at room temperature, whose mean errors reached 21%)."}, "notes": ["Perturbation theory here doesn't take r²SCAN with spin, so the electronic permittivity is HSE06's, on the same structure.", "The indices and the reflectance, at normal incidence, hold well below the gap and above the vibrations, and the polarisability is by Clausius and Mossotti's relation. A single permittivity is a mean over directions, and the single index and the reflectance follow from the mean electronic permittivity. The principal indices are listed lowest first, and the birefringence is their spread.", "Tensors have x along a and y in the plane of a and b, and a Born tensor is that of the atom at its site's listed position, with a row for each direction of the field. An element's sites are numbered in the structure's order.", "The listed frequencies are harmonic, at Γ and transverse, with each degenerate set given once, and a negative one is imaginary. Stability away from Γ wasn't calculated.", "The remaining notes are on the crystal's structure and ground state.", "In our tests on five chlorides and bromides, the gap in r²SCAN with a U was up to 1.5 eV too narrow. We have tested no fluoride, whose gap may be several eV too narrow.", "r²SCAN+U can choose the wrong magnetic order, or give one to a crystal that really has none.", "A U can give moments to a compound with one d electron that really has none, as it does the metal SrVO₃, and VO₂, whose ions really pair."], "caution": "Some of these results are doubtful; see the notes after them.", "structure": {"cell": {"a": 9.252, "b": 5.111, "c": 8.854, "beta": 108.22}, "sites": [["V", "4c", 0.1126, 0, 0.879], ["V", "4c", 0.1191, 0.4568, 0.3708], ["O", "2a", 0, 0.0741, 0], ["O", "4c", 0.0108, 0.2037, 0.2959], ["F", "2b", 0, 0.5856, 0.5], ["F", "4c", 0.0035, 0.6882, 0.201], ["F", "4c", 0.2388, 0.8999, 0.7473], ["F", "4c", 0.2434, 0.7855, 0.4485], ["F", "4c", 0.2465, 0.2929, 0.9499]], "relaxed_in": "r²SCAN+U (U = 1 eV on V)", "starting_structure": "a calculated one from the Materials Project"}, "values": {"static_permittivity": null, "electronic_permittivity": 3.82, "ionic_permittivity": null, "refractive_index": 1.95, "principal_refractive_indices": [1.766, 1.818, 2.245], "birefringence": 0.479, "reflectance_below_the_gap": 0.104, "electronic_polarisability_Å3_per_formula_unit": 23.0, "static_permittivity_tensor": null, "electronic_permittivity_tensor": [[3.95, 0, -0.84], [0, 3.12, 0], [-0.84, 0, 4.39]], "born_charges_e": [{"site": "V1", "mean": 2.75, "tensor": [[3.34, 0.35, 1.5], [0.18, 4.13, 0.39], [1.3, -0.54, 0.78]]}, {"site": "V2", "mean": 4.44, "tensor": [[4.2, -0.25, -0.8], [0.29, 3.93, -0.93], [0.34, 1.68, 5.2]]}, {"site": "O1", "mean": 0.64, "tensor": [[0.83, 0, -1.32], [0, -0.9, 0], [-2.62, 0, 1.98]]}, {"site": "O2", "mean": -1.19, "tensor": [[-0.81, -0.26, -0.08], [-0.52, -1.38, -0.19], [-0.96, -1.28, -1.38]]}, {"site": "F1", "mean": -1.67, "tensor": [[-2.03, 0, 1.27], [0, -0.67, 0], [2.18, 0, -2.3]]}, {"site": "F2", "mean": -1.15, "tensor": [[-0.65, 0.29, -0.24], [0.92, -2.11, 1.31], [-0.16, 0.24, -0.69]]}, {"site": "F3", "mean": -1.55, "tensor": [[-2.77, 0.22, 1.46], [0.55, -0.68, -0.42], [1.2, -0.09, -1.18]]}, {"site": "F4", "mean": -1.62, "tensor": [[-0.95, -0.51, -0.28], [-0.62, -1.53, -0.61], [-1.23, -1.82, -2.37]]}, {"site": "F5", "mean": -1.18, "tensor": [[-1.77, -1.7, -1.53], [-0.83, -1.58, -0.86], [-0.27, -0.16, -0.2]]}], "infrared_active_frequencies_cm-1": [-387, 105, 112, 115, 121, 130, 155, 167, 180, 186, 208, 213, 217, 220, 246, 250, 258, 260, 275, 280, 294, 304, 324, 330, 337, 353, 360, 367, 373, 400, 401, 416, 419, 467, 476, 481, 482, 494, 496, 511, 524, 560, 587, 831, 860], "permittivity_that_each_adds": null, "other_optical_frequencies_cm-1": [], "highest_polar_longitudinal_frequency_cm-1": 881}, "ground_state": {"method": "r²SCAN+U", "program": "dft", "energy_above_hull_meV_per_atom": 5, "magnetic_order": "antiferromagnetic"}, "notes_on_the_results": {"notes": ["For one entry of the Born tensor of the site O1, r²SCAN+U gives 0.83 e and HSE06 gives 3.33 e. So large a difference is rare in our runs, and either calculation's Born charges may be far off, as may any figure that rests on them.", "The static permittivity is too unsure to count as a result. A vibration at Γ is imaginary, at 387i cm⁻¹, so in r²SCAN+U the crystal would distort, unless zero-point motion or heat holds it. The ions' response holds only at a minimum. Moving the atoms along the vibration at 387i cm⁻¹ would lower the space group to P1. From the electrons and the real vibrations alone, the static permittivity would be 8.37 along b, and from 8.22 to 10.8 in the plane of a and c, with a mean of 9.13. That leaves out a polar vibration that came out imaginary or at zero, so a real crystal's value may be far higher for a field along that vibration's dipole.", "The lowest optical vibration's kinetic energy is 56% O, 31% V and 13% F, and the highest one's 78% O and 21% V.", "By site, the lowest vibration's kinetic energy is 53% O1 and 31% V1.", "Where the gap without exact exchange is narrow or closed, as it is here, HSE06's electronic permittivity can be far off.", "Whether it has a gap depends on its magnetic state, since it is a metal in at least one other that was tried.", "For comparison, the crystal was relaxed again and calculated wholly in PBEsol, with a U of 2.4 eV on V. Its volume there is 3.4% larger. Its gap on the k-mesh is then 0.85 eV. That gives a mean electronic permittivity of 4.78 and no firm static one, with the lowest vibration at 393i cm⁻¹. That relaxation, and any run in PBEsol with phonons or Berry phases, count in this record's times, but not in its values."]}, "run_times": {"this_property": ["r²SCAN+U finite-difference Γ-point phonons with their ground state (32 atoms, 72 k-points, spin-polarised): 71 min on 16 vCPUs (Intel Xeon).", "r²SCAN+U single point with Berry-phase polarisation, 49 runs (32 atoms, 256 k-points, spin-polarised): 66 s to 13 min each on 16 vCPUs, summing to 6.3 h.", "HSE06 single point (32 atoms, 25 k-points, spin-polarised): 10 min on 16 vCPUs (AMD EPYC).", "HSE06 DFPT permittivity and Born charges with their ground state (32 atoms, 25 k-points, further k-points of its own for the field's response, spin-polarised): 27 min on 32 vCPUs (Intel Xeon).", "PBEsol+U single point, 2 runs (32 atoms, 24 k-points, spin-polarised): 33 to 61 s each on 4 vCPUs (Intel Xeon).", "PBEsol+U single point, 2 runs (32 atoms, 96 k-points, spin-polarised): 24 to 46 s each on 16 vCPUs.", "PBEsol+U search for the lowest filling of the orbitals (32 atoms, 9 k-points, spin-polarised, light settings): 3.3 min on 4 vCPUs (Intel Xeon).", "PBEsol+U relaxation (32 atoms, 60 k-points, spin-polarised, 7 steps): 28 s on 16 vCPUs (AMD EPYC).", "PBEsol+U single point with band energies, 2 runs (32 atoms, 96 k-points, spin-polarised): 60 s (bands at 54 k-points) and 2.6 min (bands at 103 k-points) on 16 vCPUs (Intel Xeon).", "PBEsol+U DFPT Γ-point phonons, permittivity and Born charges with their ground state (32 atoms, 72 k-points, further k-points of its own for the field's response, spin-polarised): 15 min on 16 vCPUs (AMD EPYC).", "Together these used 142 vCPU-hours."]}}